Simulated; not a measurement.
{"formula": "VRh4Al5", "space_group": "P4/mmm", "property": "electric field gradients and quadrupole couplings", "method": {"name": "r²SCAN", "program": "dft", "known_error": "In our tests on 74 crystals, none a known magnet or with a U, 83 quadrupole couplings lay typically 10% from the measured ones, but small ones can be far off, and in four salts with nearly degenerate d orbitals Fe's Mössbauer splittings were mostly 1.6 to 3 times too large."}, "notes": ["The gradients are for atoms at rest. Vzz is the tensor's principal value of largest size. A coupling is the size of eQVzz/h, for the isotope's tabulated quadrupole moment Q (Stone, IAEA, INDC(NDS)-0833, 2021). A site's number counts its element's sites in the structure's order.", "The gradients are those of the magnetic state, whose order, uneven filling of the orbitals or slight distortion can give a site a gradient or an asymmetry that the structure's symmetry forbids. Where it makes a site's atoms differ, the largest is given. An NQR line leaves out the hyperfine field of that order, which would split it."], "caution": "Some of these results are doubtful; see the notes after them.", "values": {"sites": {"V": {"Vzz_1e21_V_per_m2": 5.26, "asymmetry": 0.0, "isotope": "51V", "quadrupole_coupling_size_MHz": 6.61, "highest_NQR_line_MHz": 1.42}, "Rh1": {"Vzz_1e21_V_per_m2": null}, "Rh2": {"Vzz_1e21_V_per_m2": null}, "Al1": {"Vzz_1e21_V_per_m2": 0.04, "asymmetry": 0.0, "Vzz_axis": "along c", "isotope": "27Al", "quadrupole_coupling_size_MHz": 0.153, "highest_NQR_line_MHz": 0.046}, "Al2": {"Vzz_1e21_V_per_m2": -0.11, "asymmetry": 0.0, "Vzz_axis": "along c", "isotope": "27Al", "quadrupole_coupling_size_MHz": 0.391, "highest_NQR_line_MHz": 0.117}, "Al3": {"Vzz_1e21_V_per_m2": 0.03}}}, "structure": {"cell": {"a": 2.981, "c": 15.179}, "sites": [["V", "1a", 0, 0, 0], ["Rh", "2g", 0, 0, 0.2056], ["Rh", "2g", 0, 0, 0.4021], ["Al", "1d", 0.5, 0.5, 0.5], ["Al", "2h", 0.5, 0.5, 0.1079], ["Al", "2h", 0.5, 0.5, 0.3032]], "relaxed_in": "r²SCAN", "starting_structure": "a calculated one from the Alexandria database"}, "ground_state": {"method": "r²SCAN", "program": "dft", "energy_above_hull_meV_per_atom": 31, "magnetic_order": "antiferromagnetic"}, "notes_on_the_results": {"notes": ["In 10²¹ V/m², Vzz comes out as +0.47 (asymmetry 0.00) at Rh1 and −0.6 (asymmetry 0.00) at Rh2. That isn't given as a value, since it changes much with the k-points.", "By Löwdin's projections, Al1's p orbital along the axis of Vzz holds 0.72 electrons, and the two across it 0.72 each on average; Al2's p orbital along the axis of Vzz holds 0.78 electrons, and the two across it 0.77 each on average; Al3's p orbital along the axis of Vzz holds 0.72 electrons, and the two across it 0.72 each on average. These counts move charge from anions to cations, so they compare only between sites with like neighbours, and to about 0.03 electron. In our tests an imbalance of under 0.2 electron followed the gradient poorly.", "At V, a coarser mesh of k-points may change the gradient by up to a quarter, or by 0.04 × 10²¹ V/m² where it is small.", "At Al3 the asymmetry comes out as 0.00, with Vzz along c, and 27Al's coupling and highest NQR line as 0.109 and 0.033 MHz. Only Vzz is given as a value, and it shows only that the gradient is near zero, since in a metal so small a one may be mostly the k-mesh's noise.", "The remaining notes are on the crystal's structure and ground state.", "Only some starts reach its moments, and DFT often gives such a metal moments that the real one lacks, so this one's may not be real."]}, "run_times": {"this_property": ["r²SCAN single point with electric field gradients, 2 runs (20 atoms, spin-polarised): 22 s (324 k-points) and 28 s (675 k-points) on 16 vCPUs (AMD EPYC).", "r²SCAN single point (20 atoms, 576 k-points, spin-polarised): 37 s on 16 vCPUs (AMD EPYC).", "Together these used 23 vCPU-minutes."]}}